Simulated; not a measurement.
{"series": "Loss of X from SnMe3X as a radical, in the gas", "what_changes": "the ligand X", "about": "These values are gathered from the members' own records, and the series may have further members that aren't given here. A pair of members is compared in the methods that have both. The methods disagree on it if two put it in opposite orders, each by more than any stated margin, and it's otherwise too close to tell if one is within that margin. Signs are counted likewise. A percentage is null where the mean size is within the margin. Agreement between methods doesn't show that they're right.", "quantities": [{"quantity": "the reaction's enthalpy at 298 K, in kJ/mol", "methods_and_checks": ["Single points, in Gaussian bases, on PBE0-D3(BJ) structures, with shared vibrational and spin–orbit terms. CCSD(T) is in a triple-zeta basis, with MP2's correction to quadruple zeta. A member may never have been made. The check that follows covers only the members that are marked as within it. On 36 measured main-group bond enthalpies (nearly all to H, halogens or alkyls, and none of them to Ga or In), ωB97M-V is off by a mean of 10 kJ/mol (3.1%), and passes the marks that were set beforehand."], "members": [{"member": "SnCpMe3 (X = Cp)", "ωB97M-V": 240.2, "PBE0-D3(BJ)": 236.3, "r²SCAN-D4": 222.8, "ωB97M(2)": 250.2, "CCSD(T)": 248.5}, {"member": "Sn(allyl)Me3 (X = allyl, allyl)", "note": "The DFT code warned of allyl in CCSD(T) (reference not lowest), so that method's value is less sure.", "ωB97M-V": 228.4, "PBE0-D3(BJ)": 217.5, "r²SCAN-D4": 196.9, "ωB97M(2)": 235.8, "CCSD(T)": 233.2}, {"member": "SnHMe3 (X = H)", "note": "It's within the check.", "ωB97M-V": 320.4, "PBE0-D3(BJ)": 308.3, "r²SCAN-D4": 307.9, "ωB97M(2)": 322.4, "CCSD(T)": 323.1}, {"member": "SnMe4 (X = Me)", "note": "It's within the check.", "ωB97M-V": 294.4, "PBE0-D3(BJ)": 284.9, "r²SCAN-D4": 266.1, "ωB97M(2)": 298.9, "CCSD(T)": 294.6}, {"member": "SnMe3Et (X = Et)", "note": "It's within the check.", "ωB97M-V": 273.6, "PBE0-D3(BJ)": 262.4, "r²SCAN-D4": 243.2, "ωB97M(2)": 280.0, "CCSD(T)": 278.3}, {"member": "SnMe3(nPr) (X = nPr, propyl)", "note": "It's within the check.", "ωB97M-V": 277.7, "PBE0-D3(BJ)": 265.9, "r²SCAN-D4": 246.9, "ωB97M(2)": 283.7, "CCSD(T)": 282.3}, {"member": "SnMe3(iPr) (X = iPr, isopropyl)", "note": "It's within the check.", "ωB97M-V": 259.3, "PBE0-D3(BJ)": 245.9, "r²SCAN-D4": 226.8, "ωB97M(2)": 267.4, "CCSD(T)": 267.4}, {"member": "SnMe3(nBu) (X = nBu, butyl)", "note": "It's within the check.", "ωB97M-V": 278.6, "PBE0-D3(BJ)": 266.7, "r²SCAN-D4": 247.5, "ωB97M(2)": 284.6, "CCSD(T)": 283.3}, {"member": "SnMe3(iBu) (X = iBu, isobutyl)", "note": "It's within the check.", "ωB97M-V": 281.2, "PBE0-D3(BJ)": 268.8, "r²SCAN-D4": 250.1, "ωB97M(2)": 287.0, "CCSD(T)": 285.5}, {"member": "SnMe3(tBu) (X = tBu, tert-butyl)", "note": "It's within the check.", "ωB97M-V": 252.5, "PBE0-D3(BJ)": 235.5, "r²SCAN-D4": 217.3, "ωB97M(2)": 261.6, "CCSD(T)": 262.7}, {"member": "SnMe3(CH2tBu) (X = CH2tBu, neopentyl)", "note": "It's within the check.", "ωB97M-V": 283.7, "PBE0-D3(BJ)": 270.4, "r²SCAN-D4": 251.6, "ωB97M(2)": 288.7, "CCSD(T)": 287.1}, {"member": "SnMe3(CH2SiMe3) (X = CH2SiMe3, trimethylsilylmethyl)", "note": "It's within the check.", "ωB97M-V": 297.3, "PBE0-D3(BJ)": 287.5, "r²SCAN-D4": 267.6, "ωB97M(2)": 302.7, "CCSD(T)": 300.5}, {"member": "SnMe3(CH2Ph) (X = CH2Ph, benzyl)", "note": "It's within the check.", "ωB97M-V": 245.8, "PBE0-D3(BJ)": 235.2, "r²SCAN-D4": 215.3, "ωB97M(2)": 253.5, "CCSD(T)": 250.7}, {"member": "SnMe3(CF3) (X = CF3, trifluoromethyl)", "note": "It's within the check.", "ωB97M-V": 301.6, "PBE0-D3(BJ)": 278.8, "r²SCAN-D4": 268.8, "ωB97M(2)": 300.5, "CCSD(T)": 298.6}, {"member": "SnMe3(vinyl) (X = vinyl, vinyl)", "ωB97M-V": 323.7, "PBE0-D3(BJ)": 312.4, "r²SCAN-D4": 293.8, "ωB97M(2)": 330.1, "CCSD(T)": 326.8}, {"member": "SnMe3Ph (X = Ph)", "ωB97M-V": 334.4, "PBE0-D3(BJ)": 321.1, "r²SCAN-D4": 300.8, "ωB97M(2)": 341.8, "CCSD(T)": 338.2}, {"member": "SnMe3(SiH3) (X = SiH3, silyl)", "note": "It's within the check.", "ωB97M-V": 281.2, "PBE0-D3(BJ)": 274.2, "r²SCAN-D4": 259.5, "ωB97M(2)": 283.6, "CCSD(T)": 280.7}, {"member": "SnMe3(SiMe3) (X = SiMe3, trimethylsilyl)", "note": "It's within the check.", "ωB97M-V": 287.0, "PBE0-D3(BJ)": 275.3, "r²SCAN-D4": 260.2, "ωB97M(2)": 288.6, "CCSD(T)": 287.3}, {"member": "SnMe3(SiCl3) (X = SiCl3, trichlorosilyl)", "note": "It's within the check.", "ωB97M-V": 293.9, "PBE0-D3(BJ)": 284.7, "r²SCAN-D4": 266.4, "ωB97M(2)": 297.7, "CCSD(T)": 295.1}, {"member": "SnMe3(GeH3) (X = GeH3, germyl)", "note": "It's within the check.", "ωB97M-V": 265.8, "PBE0-D3(BJ)": 267.2, "r²SCAN-D4": 254.9, "ωB97M(2)": 275.7, "CCSD(T)": 276.0}, {"member": "SnMe3F (X = F)", "note": "It's within the check.", "ωB97M-V": 519.2, "PBE0-D3(BJ)": 504.8, "r²SCAN-D4": 514.1, "ωB97M(2)": 520.2, "CCSD(T)": 518.3}, {"member": "SnMe3Cl (X = Cl)", "note": "It's within the check.", "ωB97M-V": 417.6, "PBE0-D3(BJ)": 412.3, "r²SCAN-D4": 411.3, "ωB97M(2)": 417.3, "CCSD(T)": 411.5}, {"member": "SnMe3Br (X = Br)", "note": "It's within the check.", "ωB97M-V": 352.7, "PBE0-D3(BJ)": 357.9, "r²SCAN-D4": 356.4, "ωB97M(2)": 363.7, "CCSD(T)": 360.9}, {"member": "SnMe3I (X = I)", "note": "It's within the check.", "ωB97M-V": 285.9, "PBE0-D3(BJ)": 295.0, "r²SCAN-D4": 287.9, "ωB97M(2)": 300.2, "CCSD(T)": 297.1}, {"member": "SnMe3(NCO) (X = NCO, isocyanato)", "ωB97M-V": 405.4, "PBE0-D3(BJ)": 400.9, "r²SCAN-D4": 390.1, "ωB97M(2)": 414.6, "CCSD(T)": 409.7}, {"member": "SnMe3(NH2) (X = NH2, amido)", "ωB97M-V": 324.4, "PBE0-D3(BJ)": 312.5, "r²SCAN-D4": 301.5, "ωB97M(2)": 330.4, "CCSD(T)": 325.5}, {"member": "SnMe3(NHMe) (X = NHMe, methylamido)", "ωB97M-V": 289.0, "PBE0-D3(BJ)": 275.9, "r²SCAN-D4": 262.6, "ωB97M(2)": 296.9, "CCSD(T)": 295.3}, {"member": "SnMe3(NHEt) (X = NHEt, ethylamido)", "ωB97M-V": 290.7, "PBE0-D3(BJ)": 277.8, "r²SCAN-D4": 264.3, "ωB97M(2)": 298.8, "CCSD(T)": 298.0}, {"member": "SnMe3(NHiPr) (X = NHiPr, isopropylamido)", "ωB97M-V": 297.5, "PBE0-D3(BJ)": 283.5, "r²SCAN-D4": 270.7, "ωB97M(2)": 305.4, "CCSD(T)": 304.2}, {"member": "SnMe3(NHtBu) (X = NHtBu, tert-butylamido)", "ωB97M-V": 299.8, "PBE0-D3(BJ)": 284.8, "r²SCAN-D4": 271.8, "ωB97M(2)": 306.9, "CCSD(T)": 305.4}, {"member": "SnMe3(NMe2) (X = NMe2, dimethylamido)", "ωB97M-V": 264.8, "PBE0-D3(BJ)": 251.1, "r²SCAN-D4": 236.7, "ωB97M(2)": 274.0, "CCSD(T)": 273.9}, {"member": "SnMe3(NEtMe) (X = NEtMe, ethylmethylamido)", "ωB97M-V": 263.8, "PBE0-D3(BJ)": 249.0, "r²SCAN-D4": 234.8, "ωB97M(2)": 272.5, "CCSD(T)": 273.1}, {"member": "SnMe3(NEt2) (X = NEt2, diethylamido)", "ωB97M-V": 263.3, "PBE0-D3(BJ)": 248.1, "r²SCAN-D4": 233.3, "ωB97M(2)": 271.6, "CCSD(T)": 273.0}, {"member": "SnMe3(NiPr2) (X = NiPr2, diisopropylamido)", "ωB97M-V": 261.5, "PBE0-D3(BJ)": 245.3, "r²SCAN-D4": 228.4, "ωB97M(2)": 267.8, "CCSD(T)": 267.9}, {"member": "SnMe3(NC4H8) (X = NC4H8, pyrrolidino)", "ωB97M-V": 260.4, "PBE0-D3(BJ)": 245.6, "r²SCAN-D4": 230.5, "ωB97M(2)": 270.7, "CCSD(T)": 270.6}, {"member": "SnMe3(NSi2H6) (X = NSi2H6, disilylamido)", "ωB97M-V": 367.8, "PBE0-D3(BJ)": 354.8, "r²SCAN-D4": 339.0, "ωB97M(2)": 377.7, "CCSD(T)": 377.3}, {"member": "SnMe3(hmds) (X = hmds, bis(trimethylsilyl)amido)", "ωB97M-V": 351.1, "PBE0-D3(BJ)": 335.2, "r²SCAN-D4": 317.4, "ωB97M(2)": 358.4, "CCSD(T)": 359.9}, {"member": "SnMe3(OH) (X = OH, hydroxo)", "ωB97M-V": 398.6, "PBE0-D3(BJ)": 385.3, "r²SCAN-D4": 385.0, "ωB97M(2)": 405.3, "CCSD(T)": 402.1}, {"member": "SnMe3(OMe) (X = OMe, methoxo)", "ωB97M-V": 337.1, "PBE0-D3(BJ)": 321.1, "r²SCAN-D4": 316.3, "ωB97M(2)": 347.0, "CCSD(T)": 349.4}, {"member": "SnMe3(OEt) (X = OEt, ethoxo)", "ωB97M-V": 338.3, "PBE0-D3(BJ)": 321.8, "r²SCAN-D4": 317.1, "ωB97M(2)": 349.4, "CCSD(T)": 352.5}, {"member": "SnMe3(OiPr) (X = OiPr, isopropoxo)", "ωB97M-V": 347.8, "PBE0-D3(BJ)": 330.6, "r²SCAN-D4": 325.5, "ωB97M(2)": 357.0, "CCSD(T)": 359.3}, {"member": "SnMe3(OtBu) (X = OtBu, tert-butoxo)", "ωB97M-V": 348.3, "PBE0-D3(BJ)": 330.3, "r²SCAN-D4": 324.8, "ωB97M(2)": 356.8, "CCSD(T)": 359.5}, {"member": "SnMe3(OCH2CF3) (X = OCH2CF3, 2,2,2-trifluoroethoxo)", "ωB97M-V": 364.6, "PBE0-D3(BJ)": 345.7, "r²SCAN-D4": 342.1, "ωB97M(2)": 372.8, "CCSD(T)": 375.2}, {"member": "SnMe3(OPh) (X = OPh, phenoxo)", "ωB97M-V": 288.6, "PBE0-D3(BJ)": 276.7, "r²SCAN-D4": 269.3, "ωB97M(2)": 296.8, "CCSD(T)": 294.0}, {"member": "SnMe3(OSiH3) (X = OSiH3, siloxo)", "ωB97M-V": 424.0, "PBE0-D3(BJ)": 409.0, "r²SCAN-D4": 404.0, "ωB97M(2)": 433.9, "CCSD(T)": 435.3}, {"member": "SnMe3(OSiMe3) (X = OSiMe3, trimethylsiloxo)", "ωB97M-V": 421.6, "PBE0-D3(BJ)": 405.3, "r²SCAN-D4": 398.4, "ωB97M(2)": 430.8, "CCSD(T)": 433.8}, {"member": "SnMe3(SH) (X = SH, sulfanyl)", "ωB97M-V": 325.0, "PBE0-D3(BJ)": 321.8, "r²SCAN-D4": 314.1, "ωB97M(2)": 328.3, "CCSD(T)": 323.5}, {"member": "SnMe3(SMe) (X = SMe, methanethiolato)", "ωB97M-V": 298.4, "PBE0-D3(BJ)": 293.6, "r²SCAN-D4": 284.5, "ωB97M(2)": 303.3, "CCSD(T)": 300.9}, {"member": "SnMe3(O2CH) (X = O2CH, formato)", "note": "CCSD(T) is unsure for O2CH, whose T1 diagnostic is 0.050. The DFT code warned of O2CH in CCSD(T) (other roots, reference not lowest), so that method's value is less sure.", "ωB97M-V": 418.1, "PBE0-D3(BJ)": 389.9, "r²SCAN-D4": 371.2, "ωB97M(2)": 419.6, "CCSD(T)": 421.5}, {"member": "SnMe3(OAc) (X = OAc, acetato)", "note": "The DFT code warned of OAc in CCSD(T) (other roots, reference not lowest), so that method's value is less sure.", "ωB97M-V": 410.8, "PBE0-D3(BJ)": 382.5, "r²SCAN-D4": 366.5, "ωB97M(2)": 410.1, "CCSD(T)": 410.6}, {"member": "SnMe3(acac) (X = acac, acetylacetonato)", "ωB97M-V": 318.6, "PBE0-D3(BJ)": 306.3, "r²SCAN-D4": 308.2, "ωB97M(2)": 324.5, "CCSD(T)": 318.6}, {"member": "SnMe3(hfac) (X = hfac, hexafluoroacetylacetonato)", "ωB97M-V": 356.5, "PBE0-D3(BJ)": 345.4, "r²SCAN-D4": 344.3, "ωB97M(2)": 360.9, "CCSD(T)": 356.3}, {"member": "SnMe3(Me-amd) (X = Me-amd, N,N'-dimethylacetamidinato)", "note": "The DFT code warned of Me-amd in CCSD(T) (reference not lowest), so that method's value is less sure.", "ωB97M-V": 305.2, "PBE0-D3(BJ)": 291.0, "r²SCAN-D4": 279.8, "ωB97M(2)": 314.7, "CCSD(T)": 311.1}, {"member": "SnMe3(iPr-amd) (X = iPr-amd, N,N'-diisopropylacetamidinato)", "ωB97M-V": 306.3, "PBE0-D3(BJ)": 292.3, "r²SCAN-D4": 278.9, "ωB97M(2)": 314.3, "CCSD(T)": 312.2}, {"member": "SnMe3(dmae) (X = dmae, 2-dimethylaminoethoxo)", "ωB97M-V": 353.4, "PBE0-D3(BJ)": 324.1, "r²SCAN-D4": 306.7, "ωB97M(2)": 360.6, "CCSD(T)": 367.4}, {"member": "SnMe3(dmp) (X = dmp, 3-dimethylaminopropyl)", "ωB97M-V": 288.6, "PBE0-D3(BJ)": 274.1, "r²SCAN-D4": 255.6, "ωB97M(2)": 293.7, "CCSD(T)": 292.9}], "agreement": {"margin": 4.0, "all methods": {"on_each_member's_sign": {"agree": 56, "disagree": 0}, "on_each_pair's_order": {"agree": 1366, "disagree": 52, "too_close_to_tell": 122}}, "PBE0-D3(BJ) against ωB97M-V": {"on_each_member's_sign": {"agree": 56, "disagree": 0}, "on_each_pair's_order": {"agree": 1405, "disagree": 17, "too_close_to_tell": 118}, "mean_difference": -12.6, "mean_absolute_difference_as_percent_of_the_mean_size": 4.1, "mean_absolute_difference_in_changes_between_members_as_percent_of_their_mean_size": 11.1}, "r²SCAN-D4 against ωB97M-V": {"on_each_member's_sign": {"agree": 56, "disagree": 0}, "on_each_pair's_order": {"agree": 1394, "disagree": 35, "too_close_to_tell": 111}, "mean_difference": -24.6, "mean_absolute_difference_as_percent_of_the_mean_size": 7.8, "mean_absolute_difference_in_changes_between_members_as_percent_of_their_mean_size": 18.4}, "ωB97M(2) against ωB97M-V": {"on_each_member's_sign": {"agree": 56, "disagree": 0}, "on_each_pair's_order": {"agree": 1429, "disagree": 2, "too_close_to_tell": 109}, "mean_difference": 6.71, "mean_absolute_difference_as_percent_of_the_mean_size": 2.1, "mean_absolute_difference_in_changes_between_members_as_percent_of_their_mean_size": 5.7}, "CCSD(T) against ωB97M-V": {"on_each_member's_sign": {"agree": 56, "disagree": 0}, "on_each_pair's_order": {"agree": 1423, "disagree": 1, "too_close_to_tell": 116}, "mean_difference": 5.57, "mean_absolute_difference_as_percent_of_the_mean_size": 1.9, "mean_absolute_difference_in_changes_between_members_as_percent_of_their_mean_size": 8.4}}}, {"quantity": "the length of the bond that breaks, in Å", "methods_and_checks": ["Relaxed in PBE0-D3(BJ), in the DFT code. On 33 measured gas-phase bond lengths, PBE0-D3(BJ) is off by a mean of 0.009 Å (0.5%), and passes the marks that were set beforehand."], "members": [{"member": "SnHMe3 (X = H)", "PBE0-D3(BJ)": 1.722}, {"member": "SnMe4 (X = Me)", "PBE0-D3(BJ)": 2.149}, {"member": "SnMe3Et (X = Et)", "PBE0-D3(BJ)": 2.159}, {"member": "SnMe3(nPr) (X = nPr, propyl)", "PBE0-D3(BJ)": 2.164}, {"member": "SnMe3(iPr) (X = iPr, isopropyl)", "PBE0-D3(BJ)": 2.17}, {"member": "SnMe3(nBu) (X = nBu, butyl)", "PBE0-D3(BJ)": 2.164}, {"member": "SnMe3(iBu) (X = iBu, isobutyl)", "PBE0-D3(BJ)": 2.162}, {"member": "SnMe3(tBu) (X = tBu, tert-butyl)", "PBE0-D3(BJ)": 2.182}, {"member": "SnMe3(CH2tBu) (X = CH2tBu, neopentyl)", "PBE0-D3(BJ)": 2.166}, {"member": "SnMe3(CH2SiMe3) (X = CH2SiMe3, trimethylsilylmethyl)", "PBE0-D3(BJ)": 2.155}, {"member": "SnMe3(CH2Ph) (X = CH2Ph, benzyl)", "PBE0-D3(BJ)": 2.177}, {"member": "SnMe3(CF3) (X = CF3, trifluoromethyl)", "PBE0-D3(BJ)": 2.217}, {"member": "SnMe3(vinyl) (X = vinyl, vinyl)", "PBE0-D3(BJ)": 2.136}, {"member": "SnMe3Ph (X = Ph)", "PBE0-D3(BJ)": 2.144}, {"member": "SnMe3(SiH3) (X = SiH3, silyl)", "PBE0-D3(BJ)": 2.573}, {"member": "SnMe3(SiMe3) (X = SiMe3, trimethylsilyl)", "PBE0-D3(BJ)": 2.577}, {"member": "SnMe3(SiCl3) (X = SiCl3, trichlorosilyl)", "PBE0-D3(BJ)": 2.573}, {"member": "SnMe3(GeH3) (X = GeH3, germyl)", "PBE0-D3(BJ)": 2.602}, {"member": "SnMe3F (X = F)", "PBE0-D3(BJ)": 1.945}, {"member": "SnMe3Cl (X = Cl)", "PBE0-D3(BJ)": 2.362}, {"member": "SnMe3Br (X = Br)", "PBE0-D3(BJ)": 2.509}, {"member": "SnMe3I (X = I)", "PBE0-D3(BJ)": 2.715}, {"member": "SnMe3(NCO) (X = NCO, isocyanato)", "PBE0-D3(BJ)": 2.049}, {"member": "SnMe3(NH2) (X = NH2, amido)", "PBE0-D3(BJ)": 2.046}, {"member": "SnMe3(NHMe) (X = NHMe, methylamido)", "PBE0-D3(BJ)": 2.042}, {"member": "SnMe3(NHEt) (X = NHEt, ethylamido)", "PBE0-D3(BJ)": 2.04}, {"member": "SnMe3(NHiPr) (X = NHiPr, isopropylamido)", "PBE0-D3(BJ)": 2.046}, {"member": "SnMe3(NHtBu) (X = NHtBu, tert-butylamido)", "PBE0-D3(BJ)": 2.043}, {"member": "SnMe3(NMe2) (X = NMe2, dimethylamido)", "PBE0-D3(BJ)": 2.046}, {"member": "SnMe3(NEtMe) (X = NEtMe, ethylmethylamido)", "PBE0-D3(BJ)": 2.056}, {"member": "SnMe3(NEt2) (X = NEt2, diethylamido)", "PBE0-D3(BJ)": 2.054}, {"member": "SnMe3(NiPr2) (X = NiPr2, diisopropylamido)", "PBE0-D3(BJ)": 2.041}, {"member": "SnMe3(NC4H8) (X = NC4H8, pyrrolidino)", "PBE0-D3(BJ)": 2.043}, {"member": "SnMe3(NSi2H6) (X = NSi2H6, disilylamido)", "PBE0-D3(BJ)": 2.07}, {"member": "SnMe3(hmds) (X = hmds, bis(trimethylsilyl)amido)", "PBE0-D3(BJ)": 2.069}, {"member": "SnMe3(OH) (X = OH, hydroxo)", "PBE0-D3(BJ)": 1.987}, {"member": "SnMe3(OMe) (X = OMe, methoxo)", "PBE0-D3(BJ)": 1.986}, {"member": "SnMe3(OEt) (X = OEt, ethoxo)", "PBE0-D3(BJ)": 1.985}, {"member": "SnMe3(OiPr) (X = OiPr, isopropoxo)", "PBE0-D3(BJ)": 1.986}, {"member": "SnMe3(OtBu) (X = OtBu, tert-butoxo)", "PBE0-D3(BJ)": 1.983}, {"member": "SnMe3(OCH2CF3) (X = OCH2CF3, 2,2,2-trifluoroethoxo)", "PBE0-D3(BJ)": 2.006}, {"member": "SnMe3(OPh) (X = OPh, phenoxo)", "PBE0-D3(BJ)": 2.008}, {"member": "SnMe3(OSiH3) (X = OSiH3, siloxo)", "PBE0-D3(BJ)": 1.987}, {"member": "SnMe3(OSiMe3) (X = OSiMe3, trimethylsiloxo)", "PBE0-D3(BJ)": 1.976}, {"member": "SnMe3(SH) (X = SH, sulfanyl)", "PBE0-D3(BJ)": 2.427}, {"member": "SnMe3(SMe) (X = SMe, methanethiolato)", "PBE0-D3(BJ)": 2.415}]}]}